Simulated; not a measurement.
{"series": "Ions by the loss of CF3 from MH3(CF3), in the gas", "what_changes": "the central atom, M", "about": "These values are gathered from the members' own records, and the series may have further members that aren't given here. A pair of members is compared in the methods that have both. The methods disagree on it if two put it in opposite orders, each by more than any stated margin, and it's otherwise too close to tell if one is within that margin. Signs are counted likewise. A percentage is null where the mean size is within the margin. Agreement between methods doesn't show that they're right.", "quantities": [{"quantity": "the threshold at 0 K of dissociative attachment, with the electron on what is lost, in eV", "methods_and_checks": ["A threshold is the least energy that an electron has to bring for the parts at rest, with no barrier or resonance calculated, and a negative one means that the step gives out energy. Single points in PySCF, in a triple-zeta basis with diffuse functions (quadruple zeta for CCSD(T)), on ωB97X-D3(BJ) structures, with a shared spin–orbit shift and, unless the value is vertical, zero-point energy. A member may never have been made. Each ion has the lowest form that any start reached. Other isomers weren't searched for, and may lie lower. Thresholds of attachment aren't checked against measurements."], "members": [{"member": "e⁻ + SiH3(CF3) → SiH3 + CF3⁻", "ωB97M-V": 1.89, "PBE0-D3(BJ)": 1.91, "r²SCAN-D4": 1.8, "B2GP-PLYP-D3(BJ)": 1.9, "CCSD(T)": 1.88}, {"member": "e⁻ + GeH3(CF3) → GeH3 + CF3⁻", "ωB97M-V": 1.47, "PBE0-D3(BJ)": 1.61, "r²SCAN-D4": 1.52, "B2GP-PLYP-D3(BJ)": 1.58, "CCSD(T)": 1.54}, {"member": "e⁻ + SnH3(CF3) → SnH3 + CF3⁻", "ωB97M-V": 1.06, "PBE0-D3(BJ)": 1.19, "r²SCAN-D4": 1.09, "B2GP-PLYP-D3(BJ)": 1.15, "CCSD(T)": 1.12}], "agreement": {"margin": 0.05, "all methods": {"on_each_member's_sign": {"agree": 3, "disagree": 0}, "on_each_pair's_order": {"agree": 3, "disagree": 0}}, "PBE0-D3(BJ) against ωB97M-V": {"on_each_member's_sign": {"agree": 3, "disagree": 0}, "on_each_pair's_order": {"agree": 3, "disagree": 0}, "mean_difference": 0.0967, "mean_absolute_difference_as_percent_of_the_mean_size": 6.6, "mean_absolute_difference_in_changes_between_members_as_percent_of_their_mean_size": 14.5}, "r²SCAN-D4 against ωB97M-V": {"on_each_member's_sign": {"agree": 3, "disagree": 0}, "on_each_pair's_order": {"agree": 3, "disagree": 0}, "mean_difference": -0.00333, "mean_absolute_difference_as_percent_of_the_mean_size": 3.8, "mean_absolute_difference_in_changes_between_members_as_percent_of_their_mean_size": 16.9}, "B2GP-PLYP-D3(BJ) against ωB97M-V": {"on_each_member's_sign": {"agree": 3, "disagree": 0}, "on_each_pair's_order": {"agree": 3, "disagree": 0}, "mean_difference": 0.07, "mean_absolute_difference_as_percent_of_the_mean_size": 4.8, "mean_absolute_difference_in_changes_between_members_as_percent_of_their_mean_size": 12.0}, "CCSD(T) against ωB97M-V": {"on_each_member's_sign": {"agree": 3, "disagree": 0}, "on_each_pair's_order": {"agree": 3, "disagree": 0}, "mean_difference": 0.04, "mean_absolute_difference_as_percent_of_the_mean_size": 3.2, "mean_absolute_difference_in_changes_between_members_as_percent_of_their_mean_size": 9.6}}}, {"quantity": "the threshold at 0 K of dissociative ionisation, in eV", "methods_and_checks": ["A threshold is the least energy that an electron has to bring for the parts at rest, with no barrier or resonance calculated, and a negative one means that the step gives out energy. Single points in PySCF, in a triple-zeta basis with diffuse functions (quadruple zeta for CCSD(T)), on ωB97X-D3(BJ) structures, with a shared spin–orbit shift and, unless the value is vertical, zero-point energy. A member may never have been made. Each ion has the lowest form that any start reached. Other isomers weren't searched for, and may lie lower. The check that follows covers only the members that are marked as within it. On 16 measured thresholds of dissociative ionisation (of halomethanes, three hydrides and three carbonyls), ωB97M-V is off by a mean of 0.25 eV (2.1%), which passes the limit of 3% that was set beforehand, as do its trends."], "members": [{"member": "e⁻ + SiH3(CF3) → SiH3⁺ + CF3 + 2 e⁻", "ωB97M-V": 11.7, "PBE0-D3(BJ)": 11.63, "r²SCAN-D4": 11.64, "B2GP-PLYP-D3(BJ)": 11.57, "CCSD(T)": 11.74}, {"member": "e⁻ + GeH3(CF3) → GeH3⁺ + CF3 + 2 e⁻", "ωB97M-V": 11.2, "PBE0-D3(BJ)": 11.12, "r²SCAN-D4": 11.17, "B2GP-PLYP-D3(BJ)": 11.14, "CCSD(T)": 11.28}, {"member": "e⁻ + SnH3(CF3) → SnH3⁺ + CF3 + 2 e⁻", "ωB97M-V": 10.46, "PBE0-D3(BJ)": 10.32, "r²SCAN-D4": 10.34, "B2GP-PLYP-D3(BJ)": 10.37, "CCSD(T)": 10.5}], "agreement": {"margin": 0.05, "all methods": {"on_each_member's_sign": {"agree": 3, "disagree": 0}, "on_each_pair's_order": {"agree": 3, "disagree": 0}}, "PBE0-D3(BJ) against ωB97M-V": {"on_each_member's_sign": {"agree": 3, "disagree": 0}, "on_each_pair's_order": {"agree": 3, "disagree": 0}, "mean_difference": -0.0967, "mean_absolute_difference_as_percent_of_the_mean_size": 0.9, "mean_absolute_difference_in_changes_between_members_as_percent_of_their_mean_size": 5.6}, "r²SCAN-D4 against ωB97M-V": {"on_each_member's_sign": {"agree": 3, "disagree": 0}, "on_each_pair's_order": {"agree": 3, "disagree": 0}, "mean_difference": -0.07, "mean_absolute_difference_as_percent_of_the_mean_size": 0.6, "mean_absolute_difference_in_changes_between_members_as_percent_of_their_mean_size": 7.3}, "B2GP-PLYP-D3(BJ) against ωB97M-V": {"on_each_member's_sign": {"agree": 3, "disagree": 0}, "on_each_pair's_order": {"agree": 3, "disagree": 0}, "mean_difference": -0.0933, "mean_absolute_difference_as_percent_of_the_mean_size": 0.8, "mean_absolute_difference_in_changes_between_members_as_percent_of_their_mean_size": 5.6}, "CCSD(T) against ωB97M-V": {"on_each_member's_sign": {"agree": 3, "disagree": 0}, "on_each_pair's_order": {"agree": 3, "disagree": 0}, "mean_difference": 0.0533, "mean_absolute_difference_as_percent_of_the_mean_size": 0.5, "mean_absolute_difference_in_changes_between_members_as_percent_of_their_mean_size": 3.2}}}, {"quantity": "the threshold at 0 K of dissociative attachment, with the electron on what remains, in eV", "methods_and_checks": ["A threshold is the least energy that an electron has to bring for the parts at rest, with no barrier or resonance calculated, and a negative one means that the step gives out energy. Single points in PySCF, in a triple-zeta basis with diffuse functions (quadruple zeta for CCSD(T)), on ωB97X-D3(BJ) structures, with a shared spin–orbit shift and, unless the value is vertical, zero-point energy. A member may never have been made. Each ion has the lowest form that any start reached. Other isomers weren't searched for, and may lie lower. Thresholds of attachment aren't checked against measurements."], "members": [{"member": "e⁻ + SiH3(CF3) → SiH3⁻ + CF3", "ωB97M-V": 2.27, "PBE0-D3(BJ)": 2.09, "r²SCAN-D4": 2.03, "B2GP-PLYP-D3(BJ)": 2.31, "CCSD(T)": 2.27}, {"member": "e⁻ + GeH3(CF3) → GeH3⁻ + CF3", "ωB97M-V": 1.67, "PBE0-D3(BJ)": 1.53, "r²SCAN-D4": 1.44, "B2GP-PLYP-D3(BJ)": 1.71, "CCSD(T)": 1.69}, {"member": "e⁻ + SnH3(CF3) → SnH3⁻ + CF3", "ωB97M-V": 1.04, "PBE0-D3(BJ)": 0.86, "r²SCAN-D4": 0.75, "B2GP-PLYP-D3(BJ)": 0.99, "CCSD(T)": 0.99}], "agreement": {"margin": 0.05, "all methods": {"on_each_member's_sign": {"agree": 3, "disagree": 0}, "on_each_pair's_order": {"agree": 3, "disagree": 0}}, "PBE0-D3(BJ) against ωB97M-V": {"on_each_member's_sign": {"agree": 3, "disagree": 0}, "on_each_pair's_order": {"agree": 3, "disagree": 0}, "mean_difference": -0.167, "mean_absolute_difference_as_percent_of_the_mean_size": 10.0, "mean_absolute_difference_in_changes_between_members_as_percent_of_their_mean_size": 3.3}, "r²SCAN-D4 against ωB97M-V": {"on_each_member's_sign": {"agree": 3, "disagree": 0}, "on_each_pair's_order": {"agree": 3, "disagree": 0}, "mean_difference": -0.253, "mean_absolute_difference_as_percent_of_the_mean_size": 15.3, "mean_absolute_difference_in_changes_between_members_as_percent_of_their_mean_size": 4.9}, "B2GP-PLYP-D3(BJ) against ωB97M-V": {"on_each_member's_sign": {"agree": 3, "disagree": 0}, "on_each_pair's_order": {"agree": 3, "disagree": 0}, "mean_difference": 0.01, "mean_absolute_difference_as_percent_of_the_mean_size": 2.6, "mean_absolute_difference_in_changes_between_members_as_percent_of_their_mean_size": 7.3}, "CCSD(T) against ωB97M-V": {"on_each_member's_sign": {"agree": 3, "disagree": 0}, "on_each_pair's_order": {"agree": 3, "disagree": 0}, "mean_difference": -0.01, "mean_absolute_difference_as_percent_of_the_mean_size": 1.4, "mean_absolute_difference_in_changes_between_members_as_percent_of_their_mean_size": 5.7}}}]}